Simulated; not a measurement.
{"formula": "Ti4Sb2N", "space_group": "I4/mmm", "property": "orbital make-up of the electronic states", "method": {"name": "r²SCAN, with Löwdin's projections of the states", "program": "our DFT code", "known_error": "In our tests on 61 crystals, our DFT code and VASP agreed within 0.05 eV on a centre and 1 point on a share nine times in ten, but another choice of orbitals often changes a share by 10 to 60% of itself, and typically moves a centre by 0.1 eV, or by 0.3 for an early metal's d and 0.7 for a metal's p."}, "notes": ["Our DFT code projects the states on free atoms' orbitals, made orthogonal by Löwdin's method, and our own script averages over energy, so counts and shares are approximate.", "A shell's centre is the mean energy of the middle 80% of its filled states, over all its element's atoms, and its marks are the means around their 10% and 90% points. Its count includes its share of the bonds, so a formally empty shell has one too.", "What a shell has below the lowest energy that is counted, as in the 2s bands of N, O and F, is left out, so its count can be short.", "Energies are from the Fermi level, and states are counted down to −12 eV, or −17 for Sb 5s. A shell may have gaps between its marks, so its centre is a mean and needn't be a level. Weight in a distant band can pull a mark far out, and the centre too.", "Densities of states are of both spins, and are converged to about 5%, except beside narrow peaks and in dips. Those at the Fermi level are averaged over about 0.1 eV, so beside a steep edge they take in its tail.", "The rest of the states lies in shells that aren't named, such as most elements' outer s, or in no orbital, as between the atoms. Most metals' empty p shells aren't projected on, so their neighbours' counts and shares take in part of that weight.", "These states are calculated without spin–orbit coupling, which would split Sb 5p.", "The remaining notes are on the crystal's structure and ground state.", "r²SCAN can give a metal moments that are too large, or that the real one lacks, and can choose the wrong order."], "caution": "The crystal's structure or ground state is in some doubt; see the notes after the results.", "structure": {"cell": {"a": 4.15, "c": 14.021}, "sites": [["Ti", "4c", 0, 0.5, 0], ["Ti", "4e", 0, 0, 0.1493], ["Sb", "4e", 0, 0, 0.3532], ["N", "2a", 0, 0, 0]], "relaxed_in": "r²SCAN", "starting_structure": "a calculated one from the Alexandria database"}, "values": {"filled_shells": {"Ti 3d": {"electrons_per_atom": 2.9, "centre_eV": -2.06, "lower_mark_eV": -5.8, "upper_mark_eV": -0.3}, "Sb 5s": {"electrons_per_atom": 1.6, "centre_eV": -10.39, "lower_mark_eV": -11.1, "upper_mark_eV": -8.3}, "Sb 5p": {"electrons_per_atom": 3.9, "centre_eV": -3.64, "lower_mark_eV": -5.4, "upper_mark_eV": -2.2}, "N 2p": {"electrons_per_atom": 4.2, "centre_eV": -5.56, "lower_mark_eV": -6.6, "upper_mark_eV": -4.1}}, "states_at_the_fermi_level_per_eV_per_atom": 0.66, "mean_states_per_eV_per_atom_in_ranges_from_the_fermi_level": {"−1.5 to 0 eV": 0.67, "−0.3 to 0 eV": 0.8, "0 to 0.3 eV": 0.77, "0 to 1.5 eV": 0.97}, "shares_at_the_fermi_level_percent": {"Ti 3d": 83, "Sb 5p": 8, "N 2p": 3, "the rest": 5}, "states_at_the_fermi_level_per_eV_per_atom_of_its_element": {"Ti 3d": 0.95, "Sb 5s": 0.008, "Sb 5p": 0.19, "N 2p": 0.14}}, "ground_state": {"method": "r²SCAN", "program": "our DFT code", "energy_above_hull_meV_per_atom": 59, "magnetic_order": "ferrimagnetic", "kind_of_order_is_decided_in_this_method": false}, "notes_on_the_results": {"notes": ["Within 1.5 eV of the Fermi level the density of states, per eV and atom and averaged over about 0.1 eV, is highest (1.63) at +1.20 eV. Within 1.5 eV of the Fermi level it is lowest (0.058) at the lower end of that range.", "The remaining notes are on the crystal's structure and ground state.", "The magnetic order is undecided, since the runs disagree on how the lowest states rank."]}, "run_times": {"this_property": ["Our DFT code, r²SCAN single point with density of states (14 atoms, 294 k-points, 1,584-point k-mesh for the density of states, spin-polarised): 2.3 min on 16 vCPUs (AMD EPYC)."]}}